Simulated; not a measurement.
{"formula": "CoIr5", "space_group": "Amm2", "property": "relaxed structure and formation energy", "method": {"name": "r²SCAN", "program": "dft", "known_error": "On magnetic metals in our tests, it missed measured formation enthalpies by 0.08 eV per atom and volumes by 2% on average. Its competing phases and elements may have used any of our builds. Put on one zero, their energies agreed within 0.13 meV per atom in nine of ten, but about one magnetic run in fifty ended in another state."}, "notes": ["A learned potential took the relaxation's first steps, and DFT finished it. No distortion of lower symmetry was looked for, except any that an order of spins or orbitals brings, so the crystal may be unstable against one.", "The values with spin–orbit coupling rest on a further run, with no atom moved and the spins started along c. All the others leave it out.", "The hull is built from a list of measured and predicted phases of these elements, in the same method. Most of those were relaxed by a learned potential and then loosely by DFT, which in a few left the potential's cell as it was.", "In our tests the cohesive energies of 22 transition metals missed by 0.4 eV per atom on average, and a compound carries its elements' errors in proportion.", "The states at the Fermi level are averaged over about 0.1 eV.", "A label such as Ir1 counts that element's sites, in the structure's order.", "The formation energy is relative to ferromagnetic fcc Co (lower in r²SCAN than its usual form) and fcc Ir.", "r²SCAN puts the magnetic metals Cr, Fe and Co too low in energy beside many of their compounds, so one that has been made can seem unstable, most of all where that element is among its competing phases. In our tests, the formation energies of CoSb, Co₂P, Zr₂Co, HfCo₂, FeGe, FeSi and Cr₃Si lay about 0.1 to 0.2 eV per atom above measured ones, but those of Pt's alloys with Cr or Fe (CrPt₃, FePt, FePt₃ and Fe₃Pt) lay about as far below.", "r²SCAN can give a metal moments that are too large, or that the real one lacks, and can choose the wrong order."], "values": {"formation_energy_eV_per_atom": 0.056, "energy_above_hull_meV_per_atom": 56, "cohesive_energy_eV_per_atom": 6.67, "band_gap_eV": 0.0, "states_at_fermi_level_per_eV_per_atom": 0.98, "unenhanced_sommerfeld_coefficient_mJ_per_K2_per_mol_of_atoms": 2.3, "density_g_per_cm3": 20.44, "volume_Å3_per_atom": 13.81, "magnetic_order": "antiferromagnetic", "kind_of_order_is_decided_in_this_method": true, "net_moment_μB_per_formula_unit": 0.0, "formation_energy_with_spin_orbit_eV_per_atom": 0.052, "band_gap_with_spin_orbit_eV": 0.0, "states_at_fermi_level_with_spin_orbit_per_eV_per_atom": 0.99, "dimensions_of_bonding": 3, "is_polar": true, "nearest_neighbours_Å": {"Co–Ir": 2.64, "Ir–Ir": 2.65}, "neighbours": {"Co": "10 Ir at 2.64 to 2.68 Å and 2 Co at 2.72 Å [anticuboctahedron]", "Ir1": "10 Ir at 2.66 to 2.79 Å and 2 Co at 2.68 Å [anticuboctahedron]", "Ir2": "2 Co at 2.66 Å and 10 Ir at 2.68 to 2.79 Å [anticuboctahedron]", "Ir3": "2 Co at 2.64 Å and 10 Ir at 2.65 to 2.75 Å [anticuboctahedron]", "Ir4": "8 Ir (2 at 2.65, 2 at 2.66 and 4 at 2.72 Å) and 4 Co at 2.67 Å [anticuboctahedron]", "Ir5": "12 Ir at 2.69 to 2.75 Å [anticuboctahedron]"}, "lowest_mixture_of_other_formulas": [{"formula": "Ir", "share_of_atoms": 0.833}, {"formula": "Co", "share_of_atoms": 0.167}], "energy_above_that_mixture_meV_per_atom": 56}, "structure": {"cell": {"a": 4.338, "b": 2.717, "c": 14.057}, "sites": [["Co", "2a", 0, 0, 0], ["Ir", "2a", 0, 0, 0.3358], ["Ir", "2a", 0, 0, 0.6628], ["Ir", "2b", 0.5, 0, 0.1072], ["Ir", "2b", 0.5, 0, 0.4454], ["Ir", "2b", 0.5, 0, 0.7777]], "relaxed_in": "r²SCAN", "before_relaxation": {"source": "a calculated one from the Alexandria database", "space_group": "Amm2", "cell": {"a": 4.371, "b": 2.751, "c": 14.06}, "sites": [["Co", "2a", 0, 0, 0], ["Ir", "2a", 0, 0, 0.335], ["Ir", "2a", 0, 0, 0.6616], ["Ir", "2b", 0.5, 0, 0.1065], ["Ir", "2b", 0.5, 0, 0.4448], ["Ir", "2b", 0.5, 0, 0.7775]]}}, "notes_on_the_results": {"notes": ["Another structure of this formula, one from Alexandria in space group Cmmm, lies 41 meV per atom below the crystal. That structure has a formation energy of 0.015 eV per atom and 13.8 Å³ per atom, and is listed with 6 atoms in its primitive cell. On its own mesh of k-points, that structure's gap is zero in r²SCAN."]}, "run_times": {"relaxation_and_ground_state": ["The learned potential PET-OMat, first guess at the structure, which DFT may not use (6 atoms): 9 s on 4 vCPUs (AMD EPYC).", "r²SCAN single point, 10 runs (6 atoms): from 14 s (560 k-points, light settings) to 68 s (1,080 k-points, spin-polarised) on 4 vCPUs (AMD EPYC), summing to 4.9 min.", "r²SCAN single point, 8 runs (spin-polarised): from 15 s (12 atoms, 320 k-points, light settings) to 1.8 min (24 atoms, 200 k-points, light settings) on 16 vCPUs (AMD EPYC), summing to 5.6 min.", "r²SCAN relaxation, 4 runs (spin-polarised): from 16 s (6 atoms, 450 k-points, 5 steps) to 1.7 min (24 atoms, 140 k-points, 6 steps) on 16 vCPUs (AMD EPYC), summing to 2.7 min.", "r²SCAN single point with band energies (12 atoms, 540 k-points, bands at 247 k-points, spin-polarised): 51 s on 16 vCPUs (AMD EPYC).", "r²SCAN single point with density of states (12 atoms, 126 k-points, 1,008-point k-mesh for the density of states, spin-polarised): 27 s on 16 vCPUs (AMD EPYC).", "r²SCAN+SOC single point with density of states (12 atoms, 126 k-points, 1,008-point k-mesh for the density of states): 80 s on 16 vCPUs (AMD EPYC).", "Together these used 3.2 vCPU-hours."]}}